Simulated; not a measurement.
{"formula": "KYPaS4", "space_group": "Imma", "property": "effective masses", "method": {"name": "r²SCAN+rVV10 without spin–orbit coupling or phonons, as the bare bands' conductivity masses, averaged over each edge's carriers at 300 K", "program": "The DFT code and BoltzTraP2 26.3.1", "known_error": "We have no test on magnets or on bands as narrow as its holes', whose masses depend strongly on the functional, and whose real carriers often hop as small polarons."}, "notes": ["A carrier's mass is the harmonic mean over directions.", "The distance to the next band is the least at one k-point, among the states within 0.1 eV of the edge.", "A density-of-states mass is that of one band with both spins which would hold as many carriers.", "The moments are held in their order, which a real crystal may have lost at 300 K. Another order, even of nearly the same energy, can halve or double a heavy mass.", "Values are capped at 50 mₑ. A heavier mass is only rough, and the interpolation's noise can make it far too light.", "In reality an actinide's 5f bands are much changed by spin–orbit coupling and by correlation, which are left out, so the figures for any edge that is made of them are only a rough guide.", "The remaining notes are on the crystal's structure and ground state.", "Few compounds of Pa have been made, so a missing competing phase is likelier than usual.", "A partly filled 5f shell has several states in r²SCAN, and a calculation can end in one that is up to 0.1 eV per atom above the lowest, with another gap and another ranking of the magnetic orders.", "r²SCAN puts the filled 5f levels of protactinium too high and the empty ones too low, so the real gap may be much wider than r²SCAN's.", "The ground state's two gaps alone don't show whether spin–orbit coupling has inverted the bands.", "With spin–orbit coupling a gap in r²SCAN+rVV10 is usually too narrow, unless the bands are inverted, so it needn't be nearer the real one than the gap without.", "r²SCAN+rVV10 can choose the wrong magnetic order, or give one to a crystal that really has none."], "caution": "Some of these results are doubtful; see the notes after them.", "values": {"electron_mass_mₑ": 1.9, "electron_masses_by_direction_mₑ": {"along a": 1.2, "along b": 1.8, "along c": 4.8}, "electron_density_of_states_mass_mₑ": 1.3, "effective_density_of_conduction_states_at_300_K_per_cm3": 3.6e+19, "conduction_bottom_at": "Γ", "distance_to_the_next_conduction_band_of_its_spin_eV": 0.0, "distance_to_the_conduction_bottom_of_the_other_spin_eV": 0.18, "hole_mass_mₑ": 27, "hole_masses_by_direction_mₑ": {"along b": 11, "along a": "over 50", "along c": "over 50"}, "hole_density_of_states_mass_mₑ": 8.0, "effective_density_of_valence_states_at_300_K_per_cm3": 5.7e+20, "valence_top_at": "Γ", "distance_to_the_next_valence_band_of_its_spin_eV": 0.0, "distance_to_the_valence_top_of_the_other_spin_eV": 2.14}, "structure": {"cell": {"a": 8.277, "b": 8.529, "c": 11.692}, "sites": [["K", "4e", 0, 0.25, 0.6339], ["Y", "4c", 0.25, 0.25, 0.25], ["Pa", "4a", 0, 0, 0], ["S", "8h", 0, 0.0391, 0.2317], ["S", "8i", 0.2124, 0.25, 0.0142]], "relaxed_in": "r²SCAN+rVV10", "starting_structure": "a calculated one from the Alexandria database"}, "ground_state": {"method": "r²SCAN+rVV10", "program": "dft", "energy_above_hull_meV_per_atom": 111, "magnetic_order": "ferromagnetic", "kind_of_order_is_decided_in_this_method": false}, "notes_on_the_results": {"notes": ["Holes, whose edge lies at Γ: 11.0 mₑ along b, 74 along a and 170 along c, with a harmonic mean of 27.1. Their density-of-states mass, that of one band with both spins which would hold as many carriers as all their valleys do, is 8.01 mₑ. At the edge's own wavevector, the next band of its spin lies 0.12 eV lower. Among the states within 0.1 eV of the edge, that vertical distance falls to zero. The other spin's edge lies about 2.14 eV lower.", "The gap of these bands, 0.51 eV, is well under HSE06's, 1.87, so their edges may be other states than the real ones, or have other shapes.", "A check of the slopes at some points suggests that the interpolation makes the holes about 8% too heavy.", "The remaining notes are on the crystal's structure and ground state.", "The ground state's moments on protactinium are the spins alone, without the orbital moments that spin–orbit coupling brings. The real moments on protactinium, and their order, may be quite different, or they may vanish.", "The magnetic order is undecided, since the lowest states are too close to rank with confidence.", "The gap depends on the order: in r²SCAN+rVV10 and on the same k-points, another state, with opposed spins and no net moment, has a gap that is 0.09 eV wider."]}, "run_times": {"this_property": ["r²SCAN+rVV10 single point with band energies, 5 runs (14 atoms, 128 k-points, spin-polarised): from 16 s (bands at 27 k-points) to 93 s (bands at 320 k-points) on 16 vCPUs (Intel Xeon), summing to 4.4 min.", "BoltzTraP2, band interpolation and Boltzmann transport (14 atoms, 8 bands, 317 irreducible k-points): 5 s on 4 vCPUs (Intel Xeon).", "Together these used 71 vCPU-minutes."]}}